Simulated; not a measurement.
{"formula": "LaNi", "space_group": "Cmcm", "property": "relaxed structure and ground state", "method": {"name": "r²SCANh", "program": "dft", "in_general": "The crystal is relaxed with density functional theory in a plane-wave PAW code, using r²SCANh, a hybrid of r²SCAN with a tenth of exact exchange, with spin. DFT starts from a learned potential's guess (PET-MAD or PET-OMat) where that lies near the starting structure, and from the starting structure too where the guess goes far. A few collinear magnetic orders are tried wherever a moment survives, and the relaxation keeps the starting symmetry unless such an order lowers it. All this is at 0 K, for perfectly ordered crystals, without zero-point energy, spin–orbit coupling, a Hubbard U or long-range dispersion forces. Here r²SCAN relaxes each crystal first and searches its magnetic orders. r²SCANh then relaxes it again on a coarser k-mesh, and its energy is corrected to the usual mesh by the change that r²SCAN shows between the two. That leaves an error of about 2 meV per atom in an insulator, and up to 20 in a metal. Where both functionals give a crystal no moments and a gap of over 0.15 eV, and r²SCAN shows that the coarser mesh displaces its structure, that is corrected in the same way.", "caveats": ["Elemental Ni's magnetic order and energy are in doubt, since its d orbitals have several states. In our tests in HSE06, a ferromagnet of lower symmetry lay 0.05 eV per atom below the cubic one that was compared."]}, "notes": ["r²SCANh began from r²SCAN's result, and ran on a coarser k-mesh. Its energy is corrected to the usual mesh by the change that r²SCAN shows between the two, which in a metal leaves it uncertain by 5 to 20 meV per atom.", "Elemental Ni's magnetic order and energy are in doubt, since its d orbitals have several states. In our tests in HSE06, a ferromagnet of lower symmetry lay 0.05 eV per atom below the cubic one that was compared."], "structure": {"cell": {"a": 3.797, "b": 11.077, "c": 4.338}, "sites": [["La", "4c", 0, 0.1311, 0.25], ["Ni", "4c", 0, 0.4264, 0.25]], "relaxed_in": "r²SCANh", "starting_structure": "a calculated one from the Materials Project", "before_relaxation": {"space_group": "Cmcm", "cell": {"a": 3.81, "b": 10.904, "c": 4.363}, "sites": [["La", "4c", 0, 0.1335, 0.25], ["Ni", "4c", 0, 0.4272, 0.25]]}}, "values": {"volume_Å3_per_atom": 22.8, "density_g_per_cm3": 7.19, "formation_energy_eV_per_atom": -0.267, "band_gap_eV": 0.0, "magnetic_order": "none"}, "notes_on_the_results": {"notes": ["Relaxed LaNi: space group Cmcm, 4 atoms in the primitive cell, 22.80 Å³ per atom, 7.19 g/cm³", "Neighbours: La has 7 Ni (4 at 2.95, 2 at 2.96 and 1 at 3.27 Å) and 8 La (2 at 3.63, 2 at 3.80 and 4 at 3.90 Å). Ni has 2 Ni at 2.71 Å and 7 La (4 at 2.95, 2 at 2.96 and 1 at 3.27 Å).", "Formation energy: −0.267 eV per atom, from double hcp La (space group P6_3/mmc) and ferromagnetic fcc Ni (space group Fm-3m).", "Magnetism: no moments. No lower state with moments came from a search in r²SCAN, or from a start with high spins in r²SCANh.", "r²SCAN had relaxed the crystal to 22.74 Å³ per atom.", "Band gap (r²SCANh): none, so it is a metal."]}, "run_times": {"this_calculation": ["r²SCAN single point, 13 runs: from 5 s (4 atoms, 288 k-points) to 35 s (8 atoms, 192 k-points, spin-polarised, light settings) on 4 vCPUs, summing to 3.6 min.", "r²SCAN relaxation (4 atoms, 400 k-points, 7 steps): 10 s on 4 vCPUs (AMD EPYC 9R45).", "r²SCAN relaxation (4 atoms, 2,352 k-points, 6 steps): 36 s on 16 vCPUs (Intel Xeon).", "r²SCANh single point, 3 runs (4 atoms, 288 k-points): from 2.4 min to 4.3 min (spin-polarised) on 16 vCPUs (Intel Xeon), summing to 11 min.", "r²SCANh relaxation (4 atoms, 288 k-points, 5 steps): 4.8 min on 16 vCPUs (Intel Xeon).", "Together these used 4.6 vCPU-hours."]}}